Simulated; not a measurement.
{"formula": "In7GaO12", "space_group": "C2/c", "property": "quasiparticle band gap", "method": {"name": "G₀W₀ from r²SCAN, without phonons or spin–orbit coupling, but for the values that name the coupling", "program": "dft", "known_error": "In our tests on 25 oxides such as SnO₂, CaO and LaAlO₃, G₀W₀ from r²SCAN missed 12 measured band gaps by 0.4 eV on average, either way, and lay 0.3 above 13 edges of absorption."}, "notes": ["For the gap with spin–orbit coupling, each band edge is moved as the coupling moves it in r²SCAN.", "Excitons absorb light below this gap: by some tens of meV in a covalent semiconductor, by up to several tenths of an eV in an oxide, and by 1 to 4 eV where molecular ions or separate groups, such as NO₂⁻ or VO₄³⁻, hold them.", "The DFT code gives the quasiparticle levels, and our own scripts extrapolate them in plane waves and k-points and interpolate them onto a denser mesh of k-points.", "Coordinates of k are in the reciprocal axes of the conventional cell."], "caution": "Some of these results are doubtful; see the notes after them.", "structure": {"cell": {"a": 14.171, "b": 10.045, "c": 10.043, "beta": 134.84}, "sites": [["In", "4a", 0, 0, 0], ["In", "4e", 0, 0.2204, 0.25], ["In", "4e", 0, 0.7093, 0.25], ["In", "8f", 0.2148, 0.2512, 0.7178], ["In", "8f", 0.2446, 0.4973, 0.5299], ["Ga", "4b", 0, 0.5, 0], ["O", "8f", 0.0841, 0.3729, 0.4545], ["O", "8f", 0.098, 0.1341, 0.7419], ["O", "8f", 0.1269, 0.3665, 0.0392], ["O", "8f", 0.1336, 0.4155, 0.7617], ["O", "8f", 0.1346, 0.1396, 0.2293], ["O", "8f", 0.1398, 0.0983, 0.5065]], "relaxed_in": "r²SCAN", "starting_structure": "an ordered model of a disordered alloy, made by putting other elements into a structure from the Materials Project or the Crystallography Open Database and relaxing it with the learned potential PET-OMat"}, "values": {"band_gap_eV": 2.95, "gap_type": "indirect, but nearly direct", "valence_top_at": "near k = (0, 0, 0.3)", "conduction_bottom_at": "Γ", "least_direct_gap_eV": 2.99, "least_direct_gap_at": "Γ", "numerical_error_eV": 0.08, "quasiparticle_weight_at_valence_top": 0.76, "quasiparticle_weight_at_conduction_bottom": 0.84, "gap_between_the_same_states_in_r²SCAN_eV": 1.71, "gap_between_the_same_states_with_bare_exchange_eV": 10.2, "band_gap_with_spin_orbit_eV": 2.95, "least_direct_gap_with_spin_orbit_eV": 2.99}, "ground_state": {"method": "r²SCAN", "program": "dft", "energy_above_hull_meV_per_atom": 19, "band_gap_eV": 1.71, "magnetic_order": "none"}, "notes_on_the_results": {"notes": ["At their nearest, the two edges' k-points lie 0.26 Å⁻¹ apart.", "Other k-points, in another valley or along a flat band, lie so near an edge in energy that whether the gap is direct is too close to tell. Taken at face value, the valence band is 0.03 eV lower at the zone-boundary point k = (0.5, 0.5, 0) than at a point near k = (0, 0, 0.3).", "On 16 k-points, with the screening and the empty bands cut off at 100 eV, G₀W₀'s gap is an unconverged 2.46 eV. Extrapolating the mesh, from 8 and 16 points, changes that by +0.01 eV. Extrapolating the basis, by runs with harder PAW files and cutoffs of up to 260 eV on a coarser mesh, and by a remainder that is fitted to higher cutoffs in small cells, changes it by +0.47 eV. An edge lies between the mesh's points, where the correction is interpolated. The numerical error is about ±0.08 eV, mostly from the basis.", "Spin–orbit coupling changes r²SCAN's gap by under 0.02 eV."]}, "run_times": {"this_property": ["G₀W₀@r²SCAN quasiparticle energies with their ground state, 2 runs (40 atoms): 53 s (2×2×2 k-mesh, 1,327 bands, 100 eV screening cutoff) and 95 s (1 k-point, 2,679 bands, 165 eV screening cutoff) on 16 vCPUs.", "G₀W₀@r²SCAN quasiparticle energies with their ground state, 2 runs (40 atoms): 45 s (1 k-point, 5,065 bands, 260 eV screening cutoff) and 74 s (16 k-points, 1,327 bands, 100 eV screening cutoff) on 60 vCPUs (AMD EPYC).", "G₀W₀@r²SCAN quasiparticle energies with their ground state, 2 runs (40 atoms, 1 k-point): 19 s (1,327 bands, 100 eV screening cutoff) and 46 s (1,478 bands, 105 eV screening cutoff) on 4 vCPUs (AMD EPYC).", "r²SCAN single point with band energies (40 atoms, 24 k-points, bands at 4 k-points): 7 s on 16 vCPUs (AMD EPYC).", "r²SCAN single point with band energies (40 atoms, 24 k-points, bands at 1 k-point): 13 s on 4 vCPUs (AMD EPYC 9R45).", "r²SCAN+SOC single point with band energies (40 atoms, 24 k-points, with a search for the band edges over many further k-points): 4 s on one H100 GPU.", "Together these used 2.8 vCPU-hours and 4 s of an H100."]}}